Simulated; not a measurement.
{"formula": "Rb4CePa3O12", "space_group": "Im-3m", "property": "relaxed structure and formation energy", "method": {"name": "r²SCAN", "program": "dft", "known_error": "On compounds of Pa to Cm in our tests, with or without rVV10, it missed over 50 measured formation enthalpies by 0.07 to 0.08 eV per atom and 147 volumes by 2.2% on average. Its competing phases and elements may have used any of our builds. Put on one zero, their energies agreed within 0.13 meV per atom in nine of ten, but about one magnetic run in fifty ended in another state."}, "notes": ["A learned potential took the relaxation's first steps, and DFT finished it. No distortion of lower symmetry was looked for, except any that an order of spins or orbitals brings, so the crystal may be unstable against one.", "The values with spin–orbit coupling rest on a further run, with no atom moved. All the others leave it out. With Pa to Cm we haven't tested the coupling's effect on the formation energy against measurement, and it can differ much between functionals and between programs.", "The hull is built from a list of measured and predicted phases of these elements, in the same method. Most of those were relaxed by a learned potential and then loosely by DFT, which in a few left the potential's cell as it was.", "In our tests the cohesive energies of Th to Cm missed by up to 1 eV per atom.", "The states at the Fermi level are averaged over about 0.1 eV.", "A label such as O1 counts that element's sites, in the structure's order.", "The formation energy is relative to bcc Rb, fcc Ce, tetragonal Pa and O₂ molecules.", "Our list of phases has no other structure of this formula, so none was compared.", "Few compounds of Pa have been made, so a missing competing phase is likelier than usual.", "r²SCAN leaves the 4f electron of trivalent Ce at the Fermi level, which can make an insulator a metal. A partly filled 4f shell has several states in r²SCAN, and a calculation can end in one that is up to 0.1 eV per atom above the lowest.", "Protactinium has no stable isotope, so this crystal is radioactive."], "caution": "Some of these results are doubtful; see the notes after them.", "structure": {"cell": {"a": 8.773}, "sites": [["Rb", "8c", 0.25, 0.25, 0.25], ["Ce", "2a", 0, 0, 0], ["Pa", "6b", 0, 0.5, 0.5], ["O", "12d", 0.25, 0, 0.5], ["O", "12e", 0.2572, 0, 0]], "relaxed_in": "r²SCAN", "before_relaxation": {"source": "a calculated one from the Alexandria database", "space_group": "Im-3m", "cell": {"a": 8.838}, "sites": [["Rb", "8c", 0.25, 0.25, 0.25], ["Ce", "2a", 0, 0, 0], ["Pa", "6b", 0, 0.5, 0.5], ["O", "12d", 0.25, 0, 0.5], ["O", "12e", 0.2574, 0, 0]]}}, "values": {"formation_energy_eV_per_atom": -3.153, "energy_above_hull_meV_per_atom": 40, "cohesive_energy_eV_per_atom": 6.16, "band_gap_eV": 0.0, "states_at_fermi_level_per_eV_per_atom": 0.39, "unenhanced_sommerfeld_coefficient_mJ_per_K2_per_mol_of_atoms": 0.92, "density_g_per_cm3": 6.72, "volume_Å3_per_atom": 16.88, "magnetic_order": "none", "formation_energy_with_spin_orbit_eV_per_atom": -3.187, "band_gap_with_spin_orbit_eV": 0.0, "dimensions_of_bonding": 3, "is_polar": false, "nearest_neighbours_Å": {"Pa–O": 2.13, "Ce–O": 2.26, "Rb–O": 3.1}, "neighbours": {"Rb": "12 O at 3.10 Å [RbO₁₂ cuboctahedron]", "Ce": "6 O at 2.26 Å [CeO₆ octahedron]", "Pa": "6 O (2 at 2.13 and 4 at 2.19 Å) [PaO₆ octahedron]", "O1": "2 Pa at 2.19 Å (180° apart) and 4 Rb at 3.10 Å", "O2": "1 Pa at 2.13 Å, 1 Ce at 2.26 Å and 4 Rb at 3.10 Å"}, "shortest_distances_of_other_pairs_Å": {"Rb–Ce": 3.8, "Rb–Pa": 3.8}, "lowest_mixture_of_other_formulas": [{"formula": "RbPaO3", "space_group": "Pm-3m", "share_of_atoms": 0.75, "formation_energy_eV_per_atom": -3.357, "structure_is_from": "the Materials Project"}, {"formula": "CeO2", "space_group": "Fm-3m", "share_of_atoms": 0.1, "formation_energy_eV_per_atom": -3.718, "structure_is_from": "the Materials Project"}, {"formula": "Rb2CeO3", "space_group": "C2/m", "share_of_atoms": 0.1, "formation_energy_eV_per_atom": -2.564, "structure_is_from": "the Materials Project"}, {"formula": "RbO2", "space_group": "Immm", "share_of_atoms": 0.05, "formation_energy_eV_per_atom": -0.936, "structure_is_by_analogy": true}], "energy_above_that_mixture_meV_per_atom": 40}, "notes_on_the_results": {"notes": ["Through its 6 O, Ce shares corners with 6 Pa. Through its 6 O, Pa shares corners with 2 Ce and 4 Pa (Pa–O–Pa 180°). That count leaves out Rb.", "No moments survive from a start with parallel spins.", "Its Fermi level lies about 0.2 eV below a gap of about 2.1 eV, with 1 hole between them for every 20 atoms. A functional without exact exchange, or a high symmetry, can spread out a carrier that the real crystal traps."]}, "run_times": {"relaxation_and_ground_state": ["The learned potential PET-MAD, first guess at the structure, which DFT may not use (20 atoms): 10 s on 4 vCPUs (AMD EPYC).", "r²SCAN single point, 4 runs (20 atoms): from 12 s (5×5×5 k-mesh, light settings) to 33 s (3×3×3 k-mesh, spin-polarised) on 4 vCPUs (Intel Xeon), summing to 89 s.", "r²SCAN relaxation (20 atoms, 5×5×5 k-mesh, 5 steps): 7 s on 16 vCPUs (AMD EPYC).", "r²SCAN single point with band energies (20 atoms, 6×6×6 k-mesh, bands at 47 k-points): 8 s on 16 vCPUs (AMD EPYC).", "r²SCAN single point with density of states (20 atoms, 4×4×4 k-mesh, 8×8×8 k-mesh for the density of states): 14 s on 16 vCPUs (Intel Xeon).", "r²SCAN+SOC single point with density of states (20 atoms, 4×4×4 k-mesh, 8×8×8 k-mesh for the density of states): 24 s on 16 vCPUs (Intel Xeon).", "Together these used 21 vCPU-minutes."]}}